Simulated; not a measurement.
{"formula": "LaScSn", "space_group": "P4/nmm", "property": "a calculation that gave no result", "of": {"calculation": "magnetocrystalline anisotropy", "settings": {"functional": "r2SCAN", "self-consistent": false}}, "method": {"name": "magnetocrystalline anisotropy, for the crystal as relaxed in r²SCAN", "program": "dft"}, "notes": ["The remaining notes are on the crystal's structure and ground state.", "r²SCAN can give a metal moments that are too large, or that the real one lacks, and can choose the wrong order."], "structure": {"origin_choice": 2, "cell": {"a": 4.603, "c": 8.402}, "sites": [["La", "2c", 0.25, 0.25, 0.3529], ["Sc", "2a", 0.75, 0.25, 0], ["Sn", "2c", 0.25, 0.25, 0.7612]], "relaxed_in": "r²SCAN", "starting_structure": "a calculated one from the Open Quantum Materials Database"}, "ground_state": {"method": "r²SCAN", "program": "dft", "energy_above_hull_meV_per_atom": 0, "magnetic_order": "ferromagnetic"}, "notes_on_the_results": {"notes": ["The anisotropy is not settled, since the spins' response to spin–orbit coupling could not be solved."]}, "run_times": {"this_calculation": ["r²SCAN single point with force-theorem magnetic anisotropy, stopped by an error (6 atoms, 216 k-points, spin-polarised): 24 s on 16 vCPUs (Intel Xeon)."]}}